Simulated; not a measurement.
{"formula": "MgZnO2", "space_group": "Pna2_1", "property": "core-level shift in X-ray photoemission", "of": {"line": "Mg 2p", "reference": "magnesium, in space group 194"}, "method": {"name": "r²SCAN without spin–orbit coupling, with a core electron taken out of one atom in a supercell of 64 atoms, and the valence electrons relaxed (ΔSCF). Our own script subtracts the reference crystal's result", "program": "VASP 6.6.1, with our DFT code and pydefect 0.10.1 for a charged supercell's images", "known_error": "In our tests on 16 lines of oxides with a gap, 11 shifts were 0.4 to 1.5 eV above the measured ones, by 1.1 on average, and the others, which were Ti's and those of the narrow-gap Bi₂O₂Se, were up to 0.8 below them."}, "notes": ["The hole leaves the supercell charged. The screening part includes a correction of +0.67 eV for its periodic images, with the electrons' permittivity of 3.3 to 3.4 that our DFT code gives in r²SCAN.", "Where Mg is bonded to oxygen or fluorine, as here, its line is less sure than usual. In our tests on oxides, a second code's shifts differed from VASP's by 0.3 to 0.5 eV.", "Counted from the valence band's top, as the known error's measurements of such crystals are too, a shift tells as much of that top as of the atom's charge. Counted from the Fermi level, as most spectra are, the line would lie higher by up to that top's real distance from the conduction band. The top is r²SCAN's, whose error differs between kinds of state, so a small shift between two crystals with unlike tops may be the functional's.", "A positive shift is a higher binding energy than the reference's. The initial-state part is from the level's depth in the ground state, and the screening part is positive where the hole is screened less well than in the reference. Satellites, vibrations and surfaces are left out.", "The level's depth is from the crystal's own cell, and the screening part from two runs of the supercell with the same settings, with the hole and without. There the hole's atom is a species of its own, and the others may have softer PAW files.", "The reference was calculated at its measured structure.", "The remaining notes are on the crystal's structure and ground state.", "The gap in r²SCAN is typically 20 to 30% too narrow, by our tests."], "values": {"binding_energy_from_the_valence_band_top_eV": 47.62, "binding_energy_shift_eV": -1.88, "initial_state_part_eV": -4.13, "screening_part_eV": 2.24, "counted_from": "the valence band's top", "reference_counted_from": "the Fermi level"}, "structure": {"cell": {"a": 5.644, "b": 6.494, "c": 5.154}, "sites": [["Mg", "4a", 0.0863, 0.1249, 0], ["Zn", "4a", 0.0825, 0.6251, -0.0002], ["O", "4a", 0.083, 0.1232, 0.6164], ["O", "4a", 0.0825, 0.6267, 0.6142]], "relaxed_in": "r²SCAN", "starting_structure": "a calculated one from the Alexandria database"}, "ground_state": {"method": "r²SCAN", "program": "our DFT code", "energy_above_hull_meV_per_atom": 52, "magnetic_order": "none"}, "run_times": {"this_property": ["Our DFT code, r²SCAN DFPT permittivity and Born charges with their ground state (16 atoms, 96 k-points, further k-points of its own for the field's response): 23 s on 16 vCPUs (AMD EPYC).", "pydefect, image-charge correction: 2 s on 4 vCPUs (AMD EPYC).", "Its runs, timed or not, include those on its reference."]}}